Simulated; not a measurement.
{"formula": "Rb2SrThS4", "space_group": "P2/m", "property": "point defect", "of": {"defect": "La on Sr's site"}, "method": {"name": "HSE06 supercell at one k-point, with the atoms held where r²SCAN+rVV10 left them after a search in PBEsol, and corrected for its size", "program": "VASP 6.6.1, with our DFT code for the band gap and the permittivities, and pydefect 0.10.1 for the correction"}, "notes": ["Charges from +1 to −1 were calculated, in a supercell of 48 atoms whose images lie 11.3 Å apart. There, at one mean-value k-point, away from Γ, VASP relaxed eleven defect structures with PBEsol, and then, with r²SCAN+rVV10, the best at each charge that the defect held. A relaxation stops, often at its first step in the second functional, once it is predicted to gain under 4 meV more in the first or 8 meV in the second, and that gain is counted. One that runs out of steps may have up to 50 meV left. The size correction (after Kumagai and Oba) uses a static permittivity of 7.2 to 12.3 by axis.", "Only the nearest neighbours are listed, so longer bonds may be left out.", "The remaining notes are on the crystal's structure and ground state.", "The gap in r²SCAN+rVV10 is typically 20 to 30% too narrow, by our tests."], "caution": "Some of these results are doubtful; see the notes after them.", "values": {"host_band_gap_eV": 3.2, "stable_charges": [1, 0], "further_charges_may_be_stable": true, "transition_levels": [{"charges": "+1/0", "above_valence_band_eV": null, "below_conduction_band_eV": null}]}, "structure": {"cell": {"a": 7.405, "b": 4.277, "c": 7.987, "beta": 107.87}, "sites": [["Rb", "1a", 0, 0, 0], ["Rb", "1e", 0.5, 0.5, 0], ["Sr", "1f", 0, 0.5, 0.5], ["Th", "1g", 0.5, 0, 0.5], ["S", "2m", 0.2556, 0, 0.701], ["S", "2n", 0.2831, 0.5, 0.3007]], "relaxed_in": "r²SCAN+rVV10", "starting_structure": "a calculated one from the Alexandria database"}, "ground_state": {"method": "r²SCAN+rVV10", "program": "our DFT code", "energy_above_hull_meV_per_atom": 1, "magnetic_order": "none"}, "notes_on_the_results": {"notes": ["VASP then ran HSE06 on three of the defect's structures and on the perfect cell, with the atoms held. Those are the states that were stable in r²SCAN or might become so, with any other spin that lay lowest in PBEsol but that neither of the two could hold, and the hybrid hasn't tested any other charge. The valence-band top is the perfect cell's highest level, moved by r²SCAN's step from its k-point to the true top, and the gap of 3.2 eV is HSE06's by our DFT code. These values leave out spin–orbit coupling, which hardly changes the ground state's gap.", "As the Fermi level rises through the gap, the defect's charge goes from +1 to 0. (+1/0) isn't settled: at a charge of 0, the study in r²SCAN, with self-interaction taken out, traps its electron, and the hybrid binds it less than that study does, and by under 0.6 eV if at all, on a structure from that study. It isn't known whether the defect can turn negative.", "Counting from the valence-band top, the study from r²SCAN+rVV10's energies, in the same gap, has (+1/0) at 2.89 eV. That study's energy at a charge of 0 isn't plain r²SCAN's, whose self-interaction tends to spread a carrier. The trapped electron's energy is taken from its orbital, as calculated in the same structure without that carrier.", "At a charge of +1, it has 6 S at 2.89 to 2.94 Å, where Sr had 6 S at 2.98 Å.", "With self-interaction taken out, the study in r²SCAN traps an electron 0.32 eV from the conduction-band bottom, at a charge of 0. Methods can differ by half an eV or more on such a carrier, even on one structure.", "Where La has a partly filled d or f shell, its levels are less sure, since its structures and spins come from semilocal functionals, and a hybrid too can misplace such a shell. Much of the conduction-band bottom lies on Th, whose 5f levels r²SCAN+rVV10 misplaces, so the defect's levels are less sure than usual. At a charge of −1 the extra electrons spread widely from each of the search's usual starting structures that settled in PBEsol, whose conduction band lies too low. So four distorted starting structures were relaxed again at a k-point where that band lies 0.15 eV higher. None gave a settled structure with those electrons localised in the gap. A DX centre isn't ruled out.", "These further numbers aren't settled. A state at a charge of 0 isn't counted, since a carrier is bound less than in r²SCAN with its self-interaction taken out. If it is counted, then by HSE06's own states, at +1 and 0, (+1/0) lies 0.04 eV below the conduction-band bottom.", "No starting structure put a second electron into the first one's distortion, so a state with two may lie lower than any here, which would deepen its level or add one.", "HSE06 often makes so wide a gap too narrow, by a few tenths of an eV or, in the widest, by over 2 eV, so levels may lie further from one edge or both than is given, and one just inside the true gap may be missed."], "on_the_method": {"known_error": "Twenty donors' levels were 0.13 eV from measured ones on average, but the eight deeper than 0.1 eV were 0.3 off and the worst 1.2."}}, "run_times": {"this_property": ["Our DFT code, r²SCAN single point, 2 runs (8 atoms): 8 s (36 k-points) and 12 s (168 k-points) on 4 vCPUs.", "Our DFT code, r²SCAN single point with band energies, 3 runs (8 atoms): from 12 s (36 k-points, bands at 30 k-points) to 15 s (36 k-points, bands at 108 k-points) on 4 vCPUs, summing to 40 s.", "Our DFT code, HSE06 single point with band energies (8 atoms, 48 k-points, bands at 4 k-points): 67 s on 16 vCPUs (Intel Xeon).", "Our DFT code, r²SCAN DFPT Γ-point phonons, permittivity and Born charges with their ground state (8 atoms, 60 k-points, further k-points of its own for the field's response): 36 s on 16 vCPUs (Intel Xeon).", "pydefect, finite-size charge corrections, 16 runs: 2 to 5 s each on 4 vCPUs (AMD EPYC), summing to 41 s.", "Its runs, timed or not, include those on the perfect crystal, and the semilocal search for the defect's structures."]}}